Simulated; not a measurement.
{"material": "Cmcm Fe₃Al₂Si₄(010) on P6/mmm NbB₂(10-11)", "family": "joints between two conductors", "design": {"substrate": "NbB2", "film": "Fe3Al2Si4", "fit": 1}, "method": "One abrupt interface between two stoichiometric slabs in vacuum, at 0 K, with the film strained to the substrate. Indices are on the axes of each space group's standard setting. Each crystal was relaxed beforehand in r²SCAN+rVV10 in VASP. The learned potential PET-MAD ranked its faces and endings, and with D3 chose the arrangement, and but for magnetic metals and some other magnets set the film's thinning and inner displacements and each slab's far face, which DFT holds as they are. r²SCAN+rVV10 in our DFT code (PAW, 480 eV, dipole correction) relaxed up to 6 Å on each side of the interface, and the same atoms of each slab alone, for up to three pairs of endings. The values are those of the pair with the highest work of separation less the cost of its two cuts, which is the potential's less what the bare slabs gain in DFT.", "check_against_measurements": {"summary": "The works were compared with published values for 30 pairs. The 6 pairs of solid elements, whose values rest on estimated surface energies, were 0.27 J/m² off (root mean square), but the 24 of a metal on a carbide, nitride or boride, mostly measured as liquid drops and then raised by 28% (the median by which the solid metals' calculated surface energies exceed their liquids' measured surface tensions), were 1.3 J/m² too high on average, and their differences hardly beat predicting none (1.15 against 1.26 J/m²). The work functions of 41 faces, nearly all of elements, were 0.31 eV off, and 0.11 eV too low on average. Works between other compounds, and the distance, are unchecked. About a fifth of the library was added after this comparison: most of its magnets, ordered alloys and semimetals, every crystal of over 24 atoms, and those with Pr, Nd or a noble gas.", "properties": {"work of separation": {"bar": "missed, with an error in a change of 1.18 J/m², against a bar of 0.45 and 1.44 for predicting no change", "least_change_taken_as_resolved": "1.45 J/m²"}, "contact potential": {"bar": "missed, with an error in a change of 0.41 eV, against a bar of 0.30 and 0.82 for predicting no change", "least_change_taken_as_resolved": "0.45 eV"}}}, "warnings": ["Nothing tests how far the two crystals would react in time, or whether this interface could be grown. Other faces, endings or oxygen contents can give very different values."], "substrate": {"formula": "NbB2", "space_group": "P6/mmm", "lattice_lengths_A": [3.098, 3.098, 3.32], "face": "(10-11)", "cells_in_the_ending": 1, "outer_planes_before_relaxing": "B, Nb at 0.3 Å, B at 0.7 Å, B at 2.1 Å", "on_the_relaxed_bare_face": "each element's outermost atom lies at a depth of 0.0 Å for B and 0.4 Å for Nb", "bare_work_function_eV": 4.43}, "film": {"formula": "Fe3Al2Si4", "space_group": "Cmcm", "lattice_lengths_A": [3.621, 12.104, 9.961], "face": "(010)", "cells_in_the_ending": 1, "outer_planes_before_relaxing": "Al₂Si, Fe₃ at 1.2 Å, Si₂ at 1.6 Å, Si₂ at 2.5 Å", "on_the_relaxed_bare_face": "each element's outermost atom lies at a depth of 0.0 Å for Si, 0.1 Å for Al and 1.2 Å for Fe", "note": "The lattice lengths are the unstrained crystal's, and the bare levels the strained film's.", "bare_work_function_eV": 3.77}, "fit": "3 cells of Fe₃Al₂Si₄(010) on 8 of NbB₂(10-11), with [100] along [14-5-6], in 105.8 Å² and 252 atoms; the film is strained by +1.1% and −3.3% in the plane and +1.4% along its normal", "values": {"work_of_separation_J_per_m2": 2.47, "shortest_distance_across_A": 2.03, "contact_potential_eV": -0.65}, "standard_errors": {}, "definitions": {"work_of_separation_J_per_m2": "The energy to part the interface into two relaxed slabs, with the film still strained.", "shortest_distance_across_A": "The shortest distance between an atom of the substrate and one of the film.", "contact_potential_eV": "The film's work function less the substrate's, on the bare faces that join."}, "search": ["the learned potential PET-MAD, with D3's dispersion, relaxed 30 placings of 3 pairs of endings, and has a work of separation of 2.90 J/m² for this one", "NbB₂ ends, before relaxing and in one cell of its face, in B, Nb at 0.3 Å, B at 0.7 Å, B at 2.1 Å", "Fe₃Al₂Si₄ ends, before relaxing and in one cell of its face, in Al₂Si, Fe₃ at 1.2 Å, Si₂ at 1.6 Å, Si₂ at 2.5 Å"], "other_endings": ["in the same DFT with Fe₃Al₂Si₄ ending in Si, Al₂Si at 1.2 Å, Fe₃ at 2.4 Å, Si₂ at 2.7 Å, which ranks 0.13 J/m² behind: contact potential +0.59 eV and work of separation 2.43 J/m², with a bare work function of 5.01 eV for Fe₃Al₂Si₄ and Si–B nearest across (its joined cell's furthest atom, of Al, moved 1.55 Å; less sure, for a rearranged joined cell)", "in the same DFT with Fe₃Al₂Si₄ ending in Al₂, Fe₃ at 1.1 Å, Si₂ at 1.5 Å, Si₂ at 2.3 Å, which ranks 0.36 J/m² behind: contact potential −0.22 eV and work of separation 2.22 J/m², with a bare work function of 4.20 eV for Fe₃Al₂Si₄ and Al–B nearest across (its joined cell's furthest atom, of B, moved 1.33 Å; less sure, for a rearranged joined cell)"], "bonding": "shortest distance across 2.03 Å (Si–B, the film's atom first); contacts within 1.17 times their covalent radii and 0.7 Å of both atoms' shortest: Si–B 2.8 per nm² at 2.03–2.21 Å, Al–B 4.7 per nm² at 2.13–2.29 Å, Fe–B 0.9 per nm² at 2.21 Å, Si–Nb 2.8 per nm² at 2.56–2.79 Å, Al–Nb 3.8 per nm² at 2.57–2.83 Å, Fe–Nb 0.9 per nm² at 3.32 Å", "structure": {"cell_A": [[-6.196, 8.537, 0.0], [-6.196, -8.537, 0.0], [0.0, 0.0, 38.4]], "symbols": "B Nb B B Nb B B Nb B B Nb B B Nb B B Nb B B Nb B B Nb B B Nb B B Nb B B Nb B B Nb B B Nb B B Nb B B Nb B B Nb B B Nb B B Nb B B Nb B B Nb B B Nb B B Nb B B Nb B B Nb B B Nb B B Nb B B Nb B B Nb B B Nb B B Nb B B Nb B B Nb B B Nb B B Nb B B Nb B B Nb B B Nb B B Nb B B Nb B B Nb B B Nb B B Nb B B Nb B B Nb B B Nb B B Nb B B Nb B B Nb B Si Al Al Fe Fe Fe Si Si Si Si Si Si Fe Fe Fe Al Al Si Si Al Al Fe Fe Fe Si Si Si Si Si Si Fe Fe Fe Al Al Si Si Al Al Fe Fe Fe Si Si Si Si Si Si Fe Fe Fe Al Al Si Si Al Al Fe Fe Fe Si Si Si Si Si Si Fe Fe Fe Al Al Si Si Al Al Fe Fe Fe Si Si Si Si Si Si Fe Fe Fe Al Al Si Si Al Al Fe Fe Fe Si Si Si Si Si Si Fe Fe Fe Al Al Si", "substrate_atoms": 144, "positions_from_the_learned_potential_A": [[-7.74, -2.35, 7.33], [-6.19, -4.15, 7.72], [-6.2, -1.72, 7.73], [-6.2, -0.63, 9.36], [-7.74, -2.46, 9.72], [-7.75, -0.05, 10.05], [-6.2, -3.19, 11.45], [-6.2, -0.78, 11.79], [-7.75, -2.64, 12.14], [-7.75, -1.52, 13.53], [-6.19, -3.38, 13.87], [-6.2, -0.97, 14.25], [-7.75, -4.1, 15.58], [-7.74, -1.69, 16.0], [-6.19, -3.52, 16.28], [-6.21, -2.39, 17.78], [-7.69, -4.28, 17.87], [-7.79, -1.86, 18.6], [-9.29, 1.91, 7.33], [-7.74, 0.12, 7.72], [-7.74, 2.54, 7.73], [-7.74, 3.64, 9.36], [-9.29, 1.81, 9.72], [-9.29, 4.22, 10.05], [-7.75, 1.08, 11.45], [-7.74, 3.49, 11.79], [-9.29, 1.62, 12.14], [-9.29, 2.75, 13.53], [-7.74, 0.89, 13.88], [-7.74, 3.3, 14.23], [-9.29, 0.15, 15.61], [-9.29, 2.56, 15.94], [-7.74, 0.71, 16.35], [-7.75, 1.82, 17.84], [-9.36, 0.03, 17.97], [-9.33, 2.41, 18.26], [-4.65, -2.35, 7.33], [-3.1, -4.15, 7.72], [-3.1, -1.72, 7.73], [-3.1, -0.63, 9.36], [-4.65, -2.46, 9.72], [-4.65, -0.05, 10.05], [-3.1, -3.19, 11.45], [-3.1, -0.78, 11.79], [-4.65, -2.64, 12.14], [-4.65, -1.52, 13.53], [-3.1, -3.38, 13.88], [-3.11, -0.97, 14.23], [-4.65, -4.12, 15.6], [-4.65, -1.7, 16.0], [-3.1, -3.57, 16.31], [-3.12, -2.47, 17.72], [-4.69, -4.29, 17.95], [-4.59, -1.89, 18.51], [-6.19, 1.91, 7.33], [-4.65, 0.12, 7.72], [-4.65, 2.54, 7.73], [-4.65, 3.64, 9.36], [-6.2, 1.81, 9.72], [-6.2, 4.22, 10.05], [-4.65, 1.08, 11.45], [-4.65, 3.49, 11.79], [-6.2, 1.62, 12.14], [-6.2, 2.75, 13.53], [-4.65, 0.89, 13.89], [-4.65, 3.3, 14.24], [-6.19, 0.15, 15.66], [-6.2, 2.57, 15.99], [-4.64, 0.72, 16.35], [-4.65, 1.86, 17.77], [-6.13, 0.02, 18.09], [-6.19, 2.38, 18.45], [-7.74, 6.18, 7.33], [-6.19, 4.39, 7.72], [-6.2, 6.81, 7.73], [-6.2, 7.91, 9.36], [-7.74, 6.07, 9.72], [-1.55, -0.05, 10.05], [-6.2, 5.35, 11.45], [-6.2, 7.76, 11.79], [-7.75, 5.89, 12.14], [-1.55, -1.52, 13.53], [-6.19, 5.15, 13.89], [-6.2, 7.56, 14.22], [-7.74, 4.41, 15.64], [-1.56, -1.72, 15.94], [-6.2, 4.96, 16.36], [-6.2, 6.09, 17.79], [-7.78, 4.25, 18.09], [-1.55, -1.9, 18.27], [-3.1, 1.91, 7.33], [-1.55, 0.12, 7.72], [-7.74, -5.99, 7.73], [-7.74, -4.9, 9.36], [-3.1, 1.81, 9.72], [-3.1, 4.22, 10.05], [-1.55, 1.08, 11.45], [-7.74, -5.04, 11.79], [-3.1, 1.62, 12.14], [-3.1, 2.75, 13.53], [-1.55, 0.88, 13.87], [-7.75, -5.24, 14.22], [-3.11, 0.15, 15.63], [-3.11, 2.56, 15.95], [-1.55, 0.72, 16.28], [-1.55, 1.85, 17.75], [-3.06, -0.02, 18.03], [-3.07, 2.41, 18.36], [-4.65, 6.18, 7.33], [-9.29, -4.15, 7.72], [-9.29, -1.72, 7.73], [-9.29, -0.63, 9.36], [-4.65, 6.07, 9.72], [-10.84, -0.05, 10.05], [-9.29, -3.19, 11.45], [-9.29, -0.78, 11.79], [-4.65, 5.89, 12.14], [-10.84, -1.52, 13.53], [-9.3, -3.38, 13.88], [-9.29, -0.97, 14.23], [-4.65, 4.41, 15.65], [-10.84, -1.71, 15.96], [-9.29, -3.54, 16.32], [-9.29, -2.44, 17.83], [-4.63, 4.26, 18.06], [-10.87, -1.87, 18.31], [-6.19, -6.62, 7.33], [-10.84, 0.12, 7.72], [-4.65, -5.99, 7.73], [-4.65, -4.9, 9.36], [-6.2, -6.73, 9.72], [-6.2, -4.32, 10.05], [-10.84, 1.08, 11.45], [-4.65, -5.04, 11.79], [-6.2, -6.91, 12.14], [-6.2, -5.79, 13.53], [-10.84, 0.88, 13.87], [-4.65, -5.24, 14.22], [-6.2, -8.39, 15.59], [-6.19, -5.98, 15.92], [-10.86, 0.72, 16.28], [-10.86, 1.83, 17.73], [-0.04, -0.0, 17.92], [-6.2, -6.18, 18.3], [-5.87, -4.85, 31.07], [-3.92, -1.36, 30.95], [-1.65, 0.18, 30.95], [-3.82, 0.83, 29.86], [-5.89, -6.98, 29.83], [-10.01, 2.95, 29.82], [-1.89, 2.16, 29.5], [-5.75, -0.5, 29.51], [-10.02, 0.83, 28.74], [-2.79, -0.59, 28.47], [-6.78, -7.61, 27.79], [-9.12, 3.58, 27.79], [-2.78, 1.54, 27.4], [-4.86, 0.13, 27.41], [-4.85, -6.28, 27.36], [-4.72, -4.05, 26.26], [-7.05, -5.66, 26.26], [-2.78, -0.59, 26.15], [-4.84, -6.26, 24.96], [-2.94, -2.79, 24.87], [-6.8, 7.38, 24.94], [-2.71, -0.57, 23.85], [-11.08, 0.18, 23.74], [-8.97, 1.56, 23.76], [-0.88, 0.74, 23.31], [-4.51, -1.76, 23.12], [-4.85, -6.17, 22.59], [-3.85, 0.71, 22.36], [-7.92, -6.16, 21.63], [-4.07, -3.34, 21.37], [-1.85, 0.08, 21.27], [-4.29, -0.96, 20.44], [-9.99, 0.81, 21.32], [-9.78, 3.04, 20.23], [-6.01, -7.09, 20.25], [-2.26, -2.0, 20.13], [-10.0, 0.84, 31.07], [-8.05, 4.33, 30.95], [-5.78, 5.87, 30.95], [-1.75, -2.01, 29.86], [-10.02, -1.28, 29.83], [-7.94, 0.1, 29.82], [-6.02, 7.85, 29.5], [-3.69, -3.34, 29.51], [-7.95, -2.01, 28.74], [-6.92, 5.1, 28.47], [-10.91, -1.92, 27.79], [-7.06, 0.74, 27.79], [-6.91, 7.23, 27.4], [-2.8, -2.72, 27.41], [-8.98, -0.59, 27.36], [-8.85, 1.64, 26.26], [-11.18, 0.03, 26.26], [-6.91, 5.1, 26.15], [-8.98, -0.58, 25.04], [-7.1, 2.88, 24.87], [-4.73, 4.47, 24.93], [-6.94, 5.12, 23.85], [-8.98, -2.68, 23.86], [-6.74, -1.43, 23.76], [-5.01, 6.47, 23.47], [-8.94, 3.84, 23.29], [-8.96, -0.55, 22.76], [-1.58, -1.97, 22.38], [-11.95, -0.56, 21.65], [-8.04, 2.16, 21.71], [-5.77, 5.68, 21.44], [-8.03, 4.51, 21.28], [-8.03, -1.99, 21.39], [-7.88, 0.18, 20.19], [-10.14, -1.43, 20.22], [-6.2, 3.55, 20.18], [-7.94, -2.01, 31.07], [-5.99, 1.48, 30.95], [-3.71, 3.03, 30.95], [-5.88, 3.68, 29.86], [-7.96, -4.13, 29.83], [-5.88, -2.74, 29.82], [-3.96, 5.01, 29.5], [-7.82, 2.35, 29.51], [-5.89, -4.86, 28.74], [-4.85, 2.25, 28.47], [-8.84, -4.76, 27.79], [-4.99, -2.11, 27.79], [-4.84, 4.38, 27.4], [-6.93, 2.97, 27.41], [-6.92, -3.44, 27.36], [-6.78, -1.2, 26.26], [-9.12, -2.82, 26.26], [-4.85, 2.26, 26.15], [-6.94, -3.46, 25.01], [-4.95, -0.03, 24.9], [-2.64, 1.63, 24.9], [-4.83, 2.2, 23.8], [-6.92, -5.57, 23.69], [-4.92, -3.96, 23.63], [-2.93, 3.59, 23.41], [-6.77, 0.87, 23.41], [-6.99, -3.49, 22.6], [-5.97, 3.61, 22.53], [-9.87, -3.22, 21.89], [-6.17, -0.77, 21.66], [-4.01, 3.17, 21.38], [-5.86, 1.42, 21.26], [-5.95, -4.8, 21.07], [-6.12, -2.62, 19.96], [-8.44, -4.14, 20.27], [-3.64, 1.33, 20.1]], "relaxed_positions_A": [[-7.74, -2.35, 7.33], [-6.19, -4.15, 7.72], [-6.2, -1.72, 7.73], [-6.2, -0.63, 9.36], [-7.74, -2.46, 9.72], [-7.75, -0.05, 10.05], [-6.2, -3.19, 11.45], [-6.2, -0.78, 11.79], [-7.75, -2.64, 12.14], [-7.75, -1.52, 13.53], [-6.19, -3.36, 13.86], [-6.19, -0.95, 14.25], [-7.75, -4.07, 15.59], [-7.73, -1.63, 15.95], [-6.18, -3.48, 16.29], [-6.2, -2.34, 17.79], [-7.71, -4.2, 17.88], [-7.75, -1.78, 18.41], [-9.29, 1.91, 7.33], [-7.74, 0.12, 7.72], [-7.74, 2.54, 7.73], [-7.74, 3.64, 9.36], [-9.29, 1.81, 9.72], [-9.29, 4.22, 10.05], [-7.75, 1.08, 11.45], [-7.74, 3.49, 11.79], [-9.29, 1.62, 12.14], [-9.29, 2.75, 13.53], [-7.74, 0.91, 13.88], [-7.74, 3.31, 14.25], [-9.29, 0.2, 15.62], [-9.29, 2.63, 15.96], [-7.74, 0.77, 16.35], [-7.75, 1.88, 17.86], [-9.34, 0.08, 17.99], [-9.32, 2.48, 18.28], [-4.65, -2.35, 7.33], [-3.1, -4.15, 7.72], [-3.1, -1.72, 7.73], [-3.1, -0.63, 9.36], [-4.65, -2.46, 9.72], [-4.65, -0.05, 10.05], [-3.1, -3.19, 11.45], [-3.1, -0.78, 11.79], [-4.65, -2.64, 12.14], [-4.65, -1.52, 13.53], [-3.09, -3.37, 13.88], [-3.1, -0.96, 14.25], [-4.65, -4.07, 15.61], [-4.65, -1.65, 15.98], [-3.11, -3.52, 16.34], [-3.12, -2.41, 17.77], [-4.69, -4.23, 17.97], [-4.61, -1.83, 18.55], [-6.19, 1.91, 7.33], [-4.65, 0.12, 7.72], [-4.65, 2.54, 7.73], [-4.65, 3.64, 9.36], [-6.2, 1.81, 9.72], [-6.2, 4.22, 10.05], [-4.65, 1.08, 11.45], [-4.65, 3.49, 11.79], [-6.2, 1.62, 12.14], [-6.2, 2.75, 13.53], [-4.65, 0.9, 13.88], [-4.65, 3.3, 14.25], [-6.19, 0.2, 15.64], [-6.19, 2.62, 15.99], [-4.64, 0.77, 16.35], [-4.65, 1.93, 17.79], [-6.16, 0.08, 18.03], [-6.19, 2.45, 18.43], [-7.74, 6.18, 7.33], [-6.19, 4.39, 7.72], [-6.2, 6.81, 7.73], [-6.2, 7.91, 9.36], [-7.74, 6.07, 9.72], [-1.55, -0.05, 10.05], [-6.2, 5.35, 11.45], [-6.2, 7.76, 11.79], [-7.75, 5.89, 12.14], [-1.55, -1.52, 13.53], [-6.2, 5.18, 13.89], [-6.2, 7.57, 14.24], [-7.75, 4.45, 15.65], [-1.57, -1.68, 15.97], [-6.2, 5.02, 16.36], [-6.2, 6.17, 17.82], [-7.76, 4.32, 18.09], [-1.55, -1.83, 18.35], [-3.1, 1.91, 7.33], [-1.55, 0.12, 7.72], [-7.74, -5.99, 7.73], [-7.74, -4.9, 9.36], [-3.1, 1.81, 9.72], [-3.1, 4.22, 10.05], [-1.55, 1.08, 11.45], [-7.74, -5.04, 11.79], [-3.1, 1.62, 12.14], [-3.1, 2.75, 13.53], [-1.55, 0.9, 13.86], [-7.75, -5.22, 14.23], [-3.1, 0.2, 15.64], [-3.11, 2.61, 15.97], [-1.55, 0.77, 16.31], [-1.55, 1.91, 17.77], [-3.08, 0.04, 18.04], [-3.07, 2.48, 18.41], [-4.65, 6.18, 7.33], [-9.29, -4.15, 7.72], [-9.29, -1.72, 7.73], [-9.29, -0.63, 9.36], [-4.65, 6.07, 9.72], [-10.84, -0.05, 10.05], [-9.29, -3.19, 11.45], [-9.29, -0.78, 11.79], [-4.65, 5.89, 12.14], [-10.84, -1.52, 13.53], [-9.3, -3.37, 13.87], [-9.29, -0.96, 14.24], [-4.65, 4.47, 15.64], [-10.83, -1.66, 15.97], [-9.29, -3.5, 16.31], [-9.28, -2.38, 17.83], [-4.63, 4.35, 18.01], [-10.85, -1.8, 18.32], [-6.19, -6.62, 7.33], [-10.84, 0.12, 7.72], [-4.65, -5.99, 7.73], [-4.65, -4.9, 9.36], [-6.2, -6.73, 9.72], [-6.2, -4.32, 10.05], [-10.84, 1.08, 11.45], [-4.65, -5.04, 11.79], [-6.2, -6.91, 12.14], [-6.2, -5.79, 13.53], [-10.84, 0.9, 13.87], [-4.64, -5.22, 14.24], [-6.2, -8.34, 15.61], [-6.2, -5.93, 15.93], [-10.85, 0.76, 16.29], [-10.85, 1.88, 17.75], [-0.02, 0.06, 17.93], [-6.2, -6.11, 18.31], [-5.88, -4.85, 31.26], [-3.93, -1.35, 31.13], [-1.66, 0.19, 31.14], [-3.83, 0.84, 30.04], [-5.9, -6.97, 30.01], [-10.02, 2.96, 30.01], [-1.9, 2.17, 29.69], [-5.76, -0.49, 29.69], [-10.03, 0.84, 28.93], [-2.79, -0.58, 28.66], [-6.79, -7.6, 27.98], [-9.13, 3.59, 27.98], [-2.79, 1.55, 27.59], [-4.87, 0.13, 27.59], [-4.86, -6.27, 27.54], [-4.72, -4.04, 26.44], [-7.06, -5.66, 26.45], [-2.79, -0.58, 26.33], [-4.85, -6.25, 25.15], [-2.94, -2.8, 25.02], [-6.81, 7.36, 25.09], [-2.76, -0.56, 24.02], [-11.07, 0.18, 23.91], [-8.99, 1.56, 23.91], [-0.89, 0.73, 23.47], [-4.59, -1.8, 23.34], [-4.84, -6.2, 22.75], [-3.85, 0.72, 22.5], [-7.86, -6.19, 21.78], [-4.06, -3.34, 21.52], [-1.83, 0.06, 21.44], [-4.27, -0.94, 20.54], [-9.99, 0.83, 21.47], [-9.79, 3.05, 20.3], [-5.98, -7.05, 20.31], [-2.25, -2.03, 20.24], [-10.01, 0.84, 31.26], [-8.06, 4.34, 31.13], [-5.79, 5.88, 31.14], [-1.76, -2.0, 30.04], [-10.03, -1.28, 30.01], [-7.95, 0.11, 30.01], [-6.03, 7.86, 29.69], [-3.69, -3.33, 29.69], [-7.96, -2.01, 28.93], [-6.93, 5.11, 28.66], [-10.92, -1.91, 27.98], [-7.07, 0.74, 27.98], [-6.92, 7.24, 27.59], [-2.81, -2.71, 27.59], [-8.99, -0.58, 27.54], [-8.85, 1.65, 26.44], [-11.19, 0.03, 26.45], [-6.92, 5.11, 26.33], [-8.99, -0.58, 25.21], [-7.08, 2.88, 25.04], [-4.73, 4.48, 25.08], [-6.92, 5.1, 24.03], [-8.99, -2.7, 23.99], [-6.86, -1.34, 23.91], [-5.03, 6.46, 23.58], [-8.88, 3.84, 23.42], [-8.99, -0.56, 22.89], [-1.65, -1.98, 22.58], [-11.94, -0.49, 21.81], [-8.05, 2.16, 21.8], [-5.87, 5.78, 21.57], [-8.0, 4.5, 21.4], [-8.05, -2.02, 21.59], [-7.88, 0.1, 20.27], [-10.19, -1.43, 20.31], [-6.13, 3.55, 20.22], [-7.95, -2.0, 31.26], [-6.0, 1.49, 31.13], [-3.72, 3.04, 31.14], [-5.89, 3.69, 30.04], [-7.97, -4.12, 30.01], [-5.89, -2.73, 30.01], [-3.96, 5.01, 29.69], [-7.82, 2.36, 29.69], [-5.89, -4.85, 28.93], [-4.86, 2.26, 28.66], [-8.85, -4.75, 27.98], [-5.0, -2.1, 27.98], [-4.85, 4.39, 27.59], [-6.94, 2.98, 27.59], [-6.92, -3.43, 27.54], [-6.79, -1.2, 26.44], [-9.13, -2.81, 26.45], [-4.86, 2.27, 26.33], [-6.93, -3.43, 25.17], [-4.97, 0.01, 25.06], [-2.66, 1.64, 25.06], [-4.85, 2.23, 23.97], [-6.9, -5.56, 23.87], [-4.88, -4.06, 23.82], [-2.92, 3.59, 23.55], [-6.78, 0.91, 23.52], [-6.94, -3.46, 22.8], [-5.95, 3.65, 22.61], [-9.93, -3.27, 21.96], [-6.16, -0.76, 21.78], [-3.95, 3.04, 21.58], [-5.87, 1.47, 21.46], [-5.92, -4.8, 21.31], [-6.17, -2.62, 20.02], [-8.43, -4.22, 20.35], [-3.59, 1.3, 20.21]], "largest_force_eV_per_A": 0.063}, "run_times": ["structure search with the learned potential PET-MAD and D3 (252 atoms): 485 s on 16 vCPUs (Intel Xeon).", "r²SCAN+rVV10 relaxation of a slab in our DFT code, 7 runs (108 to 252 atoms): 133 to 812 s each on 16 vCPUs (AMD EPYC).", "r²SCAN+rVV10 single point of a slab in our DFT code, 3 runs (252 atoms): 309 to 571 s each on 60 vCPUs (AMD EPYC, Intel Xeon).", "r²SCAN+rVV10 single point of a slab in our DFT code, 4 runs (108 to 144 atoms): 94 to 386 s each on 16 vCPUs (AMD EPYC, Intel Xeon)."]}